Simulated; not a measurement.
{"formula": "CsAgAc2F8", "space_group": "P2/m", "property": "band gap", "method": {"name": "HSE06, without phonons or spin–orbit coupling, but for the values that name the coupling", "program": "dft"}, "notes": ["The change that spin–orbit coupling makes to the gap is from HSE06 made self-consistent with it.", "Coordinates of k are in the reciprocal axes of the conventional cell."], "values": {"band_gap_eV": 5.1, "gap_type": "indirect", "valence_top_at": "zone-boundary point k = (0, 0.5, 0.5)", "conduction_bottom_at": "Γ", "least_direct_gap_eV": 5.2, "least_direct_gap_at": "Γ", "band_gap_with_spin_orbit_eV": 5.04, "least_direct_gap_with_spin_orbit_eV": 5.13}, "structure": {"cell": {"a": 6.599, "b": 4.286, "c": 8.366, "beta": 95.49}, "sites": [["Cs", "1a", 0, 0, 0], ["Ag", "1c", 0, 0, 0.5], ["Ac", "2n", 0.4728, 0.5, 0.7419], ["F", "2m", 0.2423, 0, 0.7132], ["F", "2m", 0.3435, 0, 0.246], ["F", "2n", 0.2813, 0.5, 0.4724], ["F", "2n", 0.2988, 0.5, 0.9935]], "relaxed_in": "r²SCAN", "starting_structure": "a calculated one from the Alexandria database"}, "ground_state": {"method": "r²SCAN", "program": "dft", "energy_above_hull_meV_per_atom": 89, "band_gap_eV": 3.62, "band_gap_with_spin_orbit_eV": 3.56, "magnetic_order": "none"}, "notes_on_the_results": {"on_the_method": {"known_error": "In our tests on ten ionic halides to which it gave 4 to 6 eV, HSE06 was 1.1 to 2.6 eV narrower than the measured band gap."}}, "run_times": {"this_property": ["HSE06 single point with band energies (12 atoms, 30 k-points, bands at 6 k-points): 50 s on 16 vCPUs (Intel Xeon).", "HSE06 single point (12 atoms, 18 k-points): 11 s on 16 vCPUs (Intel Xeon).", "HSE06+SOC single point (12 atoms, 18 k-points): 4.3 min on 32 vCPUs (Intel Xeon).", "Together these used 2.6 vCPU-hours."]}}